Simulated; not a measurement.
{"material": "amorphous Ge₆₁Si₃₉ oxide", "family": "optical oxide films and glasses", "design": {"base": "Ge", "second": "Si", "second_percent": 39, "third": null, "third_percent": 0, "fourth": null, "fourth_percent": 0}, "nominal_atomic_percent": {"Ge": 20.33, "O": 66.67, "Si": 13.0}, "method": "One cell of this glass, which learned potentials quenched from the melt and DFT then relaxed. One cell's values scatter about the glass's. Springs kept the hot anions from pairing. So fast a quench leaves more disorder than a real glass has, and the composition may really crystallise or unmix. VASP then calculated the cells in r²SCAN+rVV10 at one k-point, without spin. A cell counts as relaxed if no force is over 0.15 eV/Å. A learned potential proposes how the ions follow a strain or a field, and directions in which it slides are pinned. That can leave one cell's modulus a fifth too high. The moduli are Voigt's averages, an upper bound. Neighbours are counted within 1.32 times the cation's usual distance to its three nearest anions, and their means are over the cations. The mean bond length averages each kind of bond's median. The formation energy is from the elements' crystals and molecules, whose runs had their own cutoff and k-meshes, with no correction. The electrons' responses are plain r²SCAN's. The spectrum is of independent electrons on a finer mesh, with the empty bands raised by HSE06's shift. Tauc's line is fitted where α is 30,000 to 200,000 per cm, and no gap is given where it ends well below the cells' lowest transitions. The index is at 633 nm, from ε∞ in a finite field, with that spectrum's dispersion.", "check_against_measurements": {"summary": "Against measurements on dense films and bulk glasses of oxides and oxynitrides, this method's mean error, and its root-mean-square error in a change, were: density 1% low and 5% (45 cases); Young's modulus 18% low and 21% (29 cases); index 1% high and 3% (34 cases); dielectric constant κ 3% low and 37% (76 cases); Tauc gap 13% low and 23% (31 cases, and 1 with no value). Over amorphous materials of all sorts, they were 1% high and 2% for 50 bond lengths, and 1% high and 13% for 53 coordination numbers. No formation energy or thermal conductivity was compared.", "properties": {"density": {"bar": "met", "least_change_taken_as_resolved": "12%"}, "Young's modulus": {"bar": "missed, with an error in a change of 21% (23% among films), against a bar of 11% and 64% for predicting no change", "least_change_taken_as_resolved": "26%"}, "refractive index": {"bar": "missed, with an error in a change of 4.1% among films, against a bar of 3.5% and 19% for predicting no change", "least_change_taken_as_resolved": "7%"}, "dielectric constant κ": {"bar": "missed, with an error in a change of 37% (45% among films), against a bar of 15% and 90% for predicting no change", "least_change_taken_as_resolved": "57%"}, "Tauc gap": {"bar": "missed, with an error in a change of 23%, against a bar of 9% and 39% for predicting no change", "least_change_taken_as_resolved": "26%"}, "mean bond length": {"bar": "missed, with an error in a change of 2.7% among films, against a bar of 2% and 22% for predicting no change", "least_change_taken_as_resolved": "4%"}, "mean coordination number": {"bar": "missed, with an error in a change of 13% (15% among films), against a bar of 10% and 69% for predicting no change", "least_change_taken_as_resolved": "17%"}}}, "atoms_in_the_cell": {"Ge": 20, "O": 66, "Si": 13}, "density_g_per_cm3": 3.248, "youngs_modulus_gpa": 60.331, "mean_coordination": 4.061, "mean_bond_length_angstrom": 1.699, "formation_energy_ev_per_atom": -2.187, "static_dielectric_constant": 5.291, "refractive_index": 1.592, "tauc_gap_ev": 4.881, "bulk_modulus_gpa": 35.412, "shear_modulus_gpa": 24.806, "electronic_dielectric_constant": 2.493, "hse06_gap_between_levels_at_gamma_ev": 4.479, "failures": [], "structure_from_the_learned_potential": {"cubic_cell_side_angstrom": 11.39, "positions_angstrom": {"Ge": [[6.531, 3.343, 7.958], [6.107, 0.45, 0.299], [11.056, 5.2, 9.264], [9.554, 6.834, 2.418], [9.381, 0.088, 5.192], [1.214, 2.584, 0.562], [1.025, 8.502, 8.137], [0.328, 5.984, 6.578], [3.037, 2.967, 3.102], [4.804, 3.334, 10.624], [5.519, 3.151, 4.786], [1.142, 0.767, 4.723], [5.507, 8.344, 10.52], [4.819, 7.653, 5.169], [0.262, 7.534, 3.855], [9.431, 9.56, 7.602], [1.445, 5.434, 1.698], [3.059, 4.945, 6.035], [1.815, 7.024, 10.547], [8.274, 8.755, 0.507]], "O": [[1.318, 4.832, 5.737], [0.147, 6.603, 10.169], [5.821, 9.179, 9.03], [2.823, 0.324, 8.755], [1.83, 9.666, 7.089], [1.052, 4.195, 8.907], [1.937, 10.712, 4.128], [6.185, 3.972, 6.374], [5.459, 8.164, 6.686], [10.432, 5.464, 7.629], [8.66, 9.841, 1.783], [10.799, 0.798, 4.453], [1.713, 2.212, 3.998], [1.134, 1.667, 10.488], [4.692, 2.497, 3.222], [2.476, 4.708, 2.878], [9.989, 0.29, 11.046], [7.46, 4.729, 11.208], [1.475, 6.92, 7.519], [4.866, 4.59, 0.441], [1.922, 6.935, 0.922], [2.938, 5.883, 9.876], [8.737, 2.506, 11.232], [5.794, 2.089, 11.268], [10.675, 8.474, 8.141], [10.028, 10.098, 6.049], [7.391, 11.364, 10.605], [6.341, 10.662, 6.789], [10.251, 8.285, 3.141], [4.102, 9.044, 4.37], [2.08, 10.707, 11.224], [6.403, 6.145, 1.793], [3.786, 3.72, 5.054], [4.603, 11.058, 0.015], [1.815, 8.138, 3.564], [8.179, 10.981, 4.029], [8.456, 5.96, 3.401], [6.475, 4.307, 3.801], [9.022, 9.287, 10.435], [11.332, 6.076, 2.658], [3.887, 8.609, 11.156], [8.37, 1.023, 6.257], [2.658, 2.282, 1.46], [9.105, 10.991, 8.567], [6.115, 6.964, 4.235], [11.071, 2.172, 1.28], [11.042, 7.069, 5.389], [1.473, 0.832, 6.445], [9.915, 4.534, 10.333], [8.078, 3.594, 8.787], [6.384, 1.6, 7.895], [8.985, 7.17, 0.827], [3.155, 3.242, 10.062], [0.57, 11.063, 8.864], [1.017, 4.346, 0.415], [5.886, 6.66, 10.535], [8.945, 1.059, 1.997], [3.366, 4.512, 7.678], [6.536, 0.104, 1.952], [3.202, 9.808, 2.015], [1.826, 8.555, 9.691], [5.507, 4.028, 9.188], [7.937, 8.67, 7.475], [5.957, 1.483, 5.261], [6.546, 8.91, 0.427], [3.537, 6.523, 5.472]], "Si": [[3.436, 10.045, 0.441], [8.472, 3.824, 10.34], [6.753, 0.827, 6.518], [6.791, 5.797, 3.337], [1.674, 0.253, 9.97], [2.634, 4.475, 9.111], [2.786, 9.477, 3.536], [1.715, 11.194, 7.647], [8.877, 10.902, 10.157], [6.166, 5.553, 0.308], [9.72, 1.539, 0.673], [6.392, 9.199, 7.493], [8.054, 11.191, 2.446]]}}, "structure_relaxed_by_dft": {"cubic_cell_side_angstrom": 11.368, "positions_angstrom": {"Ge": [[6.5, 3.339, 7.949], [6.091, 0.447, 0.297], [11.021, 5.214, 9.267], [9.553, 6.82, 2.403], [9.36, 0.094, 5.186], [1.22, 2.583, 0.55], [1.046, 8.482, 8.094], [0.309, 5.963, 6.561], [3.053, 2.974, 3.091], [4.774, 3.328, 10.624], [5.514, 3.134, 4.763], [1.14, 0.781, 4.703], [5.487, 8.323, 10.504], [4.816, 7.631, 5.159], [0.261, 7.538, 3.851], [9.42, 9.531, 7.592], [1.457, 5.431, 1.685], [3.039, 4.92, 6.01], [1.844, 7.027, 10.517], [8.25, 8.731, 0.503]], "O": [[1.297, 4.812, 5.702], [0.164, 6.617, 10.16], [5.792, 9.164, 9.017], [2.819, 0.331, 8.737], [1.839, 9.655, 7.038], [1.028, 4.192, 8.899], [1.932, 10.692, 4.129], [6.145, 3.963, 6.363], [5.445, 8.142, 6.681], [10.391, 5.465, 7.628], [8.638, 9.817, 1.782], [10.771, 0.81, 4.441], [1.705, 2.22, 3.963], [1.108, 1.665, 10.451], [4.71, 2.476, 3.196], [2.495, 4.718, 2.87], [9.977, 0.267, 11.042], [7.415, 4.683, 11.215], [1.486, 6.891, 7.483], [4.828, 4.589, 0.464], [1.947, 6.935, 0.919], [2.948, 5.863, 9.841], [8.745, 2.493, 11.197], [5.78, 2.094, 11.267], [10.67, 8.446, 8.118], [10.01, 10.074, 6.034], [7.379, 11.351, 10.579], [6.354, 10.633, 6.785], [10.232, 8.291, 3.121], [4.111, 9.029, 4.361], [2.064, 10.688, 11.203], [6.386, 6.149, 1.802], [3.769, 3.695, 5.02], [4.595, 11.023, 11.352], [1.826, 8.121, 3.562], [8.15, 10.946, 4.035], [8.457, 5.94, 3.389], [6.483, 4.295, 3.801], [8.991, 9.259, 10.4], [11.319, 6.071, 2.647], [3.867, 8.577, 11.147], [8.36, 1.038, 6.256], [2.678, 2.293, 1.438], [9.092, 10.977, 8.544], [6.131, 6.957, 4.241], [11.064, 2.154, 1.291], [11.005, 7.065, 5.378], [1.471, 0.853, 6.429], [9.868, 4.575, 10.34], [8.05, 3.599, 8.774], [6.361, 1.591, 7.9], [8.965, 7.144, 0.811], [3.125, 3.224, 10.058], [0.565, 11.025, 8.83], [0.997, 4.345, 0.407], [5.888, 6.641, 10.519], [8.914, 1.055, 1.999], [3.339, 4.452, 7.647], [6.506, 0.09, 1.953], [3.202, 9.805, 2.014], [1.864, 8.548, 9.639], [5.472, 4.018, 9.182], [7.925, 8.635, 7.485], [5.948, 1.474, 5.261], [6.52, 8.9, 0.434], [3.536, 6.498, 5.46]], "Si": [[3.422, 10.026, 0.439], [8.447, 3.82, 10.329], [6.744, 0.824, 6.52], [6.796, 5.785, 3.338], [1.659, 0.251, 9.943], [2.617, 4.452, 9.088], [2.79, 9.465, 3.534], [1.718, 11.176, 7.616], [8.863, 10.878, 10.136], [6.14, 5.538, 0.327], [9.71, 1.527, 0.683], [6.383, 9.171, 7.489], [8.025, 11.161, 2.45]]}}, "run_times": ["melt and quench on the learned potential PET-MAD-S 1.6 (with VASP's single points, to correct its pressure), 6 runs (99 to 102 atoms): 4,999 to 11,145 s each on 4 vCPUs (AMD EPYC, Intel Xeon).", "r²SCAN+rVV10 relaxation in VASP, 6 runs (99 to 102 atoms): 774 to 1,447 s each on 16 vCPUs (AMD EPYC, Intel Xeon).", "r²SCAN response to a field in VASP, 4 runs (99 to 102 atoms): 2,429 to 3,544 s each on 16 vCPUs (AMD EPYC).", "r²SCAN+rVV10 force constants in VASP, 4 runs (99 to 102 atoms): 1,358 to 2,864 s each on 16 vCPUs (AMD EPYC).", "r²SCAN+rVV10 elastic constants in VASP, 6 runs (99 to 102 atoms): 1,777 to 3,150 s each on 16 vCPUs (AMD EPYC).", "HSE06 levels in VASP, 4 runs (99 to 102 atoms): 210 to 480 s each on 16 vCPUs (AMD EPYC).", "r²SCAN optical spectrum in VASP, 4 runs (99 to 102 atoms): 868 to 1,106 s each on 16 vCPUs (AMD EPYC)."]}